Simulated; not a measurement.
{"formula": "La4Ga2N", "space_group": "I4/mmm", "property": "optical response and colour of a metal", "method": {"name": "r²SCAN", "program": "dft", "known_error": "In our tests on 21 metals, its reflectance near 633 nm missed the measured one by 4 percentage points in the median, but by 19 to 28 in copper, TiN and AuAl₂, and in an earlier test by 38 in VN."}, "notes": ["The spectrum is that of independent particles, without local fields or spin–orbit coupling. The free electrons' damping isn't calculated, but taken as 0.1 eV. The transitions between bands are smeared by 0.1 eV, and their lifetimes, which would smooth peaks and dips, are left out.", "A reflectance is a flat surface's at normal incidence, and the colour is that of its mirror reflection in daylight. They and ε are means over polarisations. The film is free-standing and has that mean ε, and the sunlight is AM1.5G. The sphere is far smaller than the wavelength, and a value for a range is a mean over photon energy.", "r²SCAN misplaces the f levels of La, so the transitions from or to them are unreliable.", "The lowest plasmon is taken as the first energy at which ε₁ rises through zero with an ε₂ under 2, or under 5 if that zero is sharp. The strongest peak of energy loss can lie far higher. Over 8 eV ε₁ often grazes zero, so the plasmon can be many eV wide, and another zero could have counted. Its energy hasn't been tested against measurement."], "values": {"unscreened_plasma_energy_of_free_electrons_eV": 2.31, "least_unscreened_plasma_energy_over_polarisations_eV": 1.74, "polarisation_of_plasmon_and_onset": "along c", "lowest_plasmon_eV": 11.17, "interband_onset_eV": null, "reflectance_percent": {"450 nm": 49, "550 nm": 48, "633 nm": 51, "650 nm": 52}, "permittivity_at_633_nm": {"ε1": -0.41, "ε2": 15}, "interband_ε2": {"0.5 eV": 15, "0.75 eV": 35, "1 eV": 31, "1.25 eV": 26, "1.5 eV": 25, "2 eV": 15, "3 eV": 9.6, "5 eV": 6.4}, "plasmonic_quality_−ε1/ε2_at_633_nm": 0.03, "colour_CIELAB": {"L*": 75, "a*": 2, "b*": 0, "C*": 2}, "sunlight_absorbed_by_an_opaque_piece_percent": 47, "daylight_through_a_10_nm_film_percent": 30, "width_of_hyperbolic_range_eV": 0.01, "absorption_of_a_small_sphere_in_water_um2_per_um3": {"400 to 700 nm": 20, "700 to 1350 nm": 5.4}, "mean_interband_ε2_from_800_to_2500_nm": 29}, "structure": {"cell": {"a": 5.008, "c": 15.724}, "sites": [["La", "4c", 0, 0.5, 0], ["La", "4e", 0, 0, 0.1724], ["Ga", "4e", 0, 0, 0.3683], ["N", "2a", 0, 0, 0]], "relaxed_in": "r²SCAN", "starting_structure": "a calculated one from the Alexandria database"}, "ground_state": {"method": "r²SCAN", "program": "dft", "energy_above_hull_meV_per_atom": 81, "magnetic_order": "none"}, "notes_on_the_results": {"notes": ["The free electrons' plasma energy is 2.31 eV (1.7 across c and 3.2 along c). The plasmon is given for light polarised along c, where the crystal conducts best. That polarisation's ε₁ first rises through zero at 0.50 eV, but with an ε₂ of 14 that is too damped to count as a plasmon. The lowest zero that is sharp, or has little loss, is the plasmon at 11.17 eV.", "Up to 8 eV, the mean ε₂ of the transitions between bands has a local peak of 34 at 0.8 eV. For light polarised along c, the ε₂ of the transitions between bands is already over 1 at 0.3 eV, the lowest energy that is looked at, so no onset is given. A clear window, in which it stays under 1 just above the plasmon, is looked for only where the plasmon lies under 5 eV.", "At 633 nm, by axis, ε is −3.4 + 14i across c and 5.7 + 18i along c. Depending on the polarisation, it reflects 53% across c and 47% along c, a contrast of 6 points.", "Between 0.5 and 5 eV, a small sphere of it in water absorbs with its most prominent peak at 4.12 eV, where its cross-section for each volume is 60 μm² per μm³ and ε is −0.98 + 5.8i for the polarisation that absorbs most. The sphere's plasmon needs ε₁ near −3.5 and a small ε₂.", "From 4.89 eV to 5.84 eV, ε₁ is negative for one polarisation and positive for another, and that is the widest of several such stretches. But to count as hyperbolic it has to be larger in size than ε₂ in both, and no such range is 0.05 eV wide. Within that stretch it comes nearest at 5.44 eV, where ε is −1.5 + 4.4i across c and 1.6 + 5.6i along c."]}, "run_times": {"this_property": ["r²SCAN single point with independent-particle optics (7 atoms, 288 k-points, 144-point k-mesh for the optics, 140 bands, k·p interpolation between the k-points): 47 s on 4 vCPUs (AMD EPYC)."]}}